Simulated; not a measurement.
{"material": "amorphous B₃₇Li₃₂Al₃₁ oxide", "family": "silicate glasses and oxynitrides", "design": {"base": "B", "second": "Al", "second_percent": 31, "third": "Li", "third_percent": 32, "fourth": null, "fourth_percent": 0, "nitrogen": 0}, "nominal_atomic_percent": {"Al": 14.22, "B": 16.97, "Li": 14.68, "O": 54.13}, "method": "One cell of this glass, which learned potentials quenched from the melt and DFT then relaxed. One cell's values scatter about the glass's. Springs kept the hot anions from pairing. So fast a quench leaves more disorder than a real glass has, and the composition may really crystallise or unmix. VASP then calculated the cells in r²SCAN+rVV10 at one k-point, without spin. A cell counts as relaxed if no force is over 0.15 eV/Å. A learned potential proposes how the ions follow a strain or a field, and directions in which it slides are pinned. That can leave one cell's modulus a fifth too high. The moduli are Voigt's averages, an upper bound. Neighbours are counted within 1.32 times the cation's usual distance to its three nearest anions, and their means are over the cations. The mean bond length averages each kind of bond's median. The formation energy is from the elements' crystals and molecules, whose runs had their own cutoff and k-meshes, with no correction. The electrons' responses are plain r²SCAN's. The spectrum is of independent electrons on a finer mesh, with the empty bands raised by HSE06's shift. Tauc's line is fitted where α is 30,000 to 200,000 per cm, and no gap is given where it ends well below the cells' lowest transitions. The index is at 633 nm, from ε∞ in a finite field, with that spectrum's dispersion.", "check_against_measurements": {"summary": "Against measurements on dense films and bulk glasses of oxides and oxynitrides, this method's mean error, and its root-mean-square error in a change, were: density 1% low and 5% (45 cases); Young's modulus 18% low and 21% (29 cases); index 1% high and 3% (34 cases); dielectric constant κ 3% low and 37% (76 cases); Tauc gap 13% low and 23% (31 cases, and 1 with no value). Over amorphous materials of all sorts, they were 1% high and 2% for 50 bond lengths, and 1% high and 13% for 53 coordination numbers. No formation energy or thermal conductivity was compared.", "properties": {"density": {"bar": "met", "least_change_taken_as_resolved": "12%"}, "Young's modulus": {"bar": "missed, with an error in a change of 21% (23% among films), against a bar of 11% and 64% for predicting no change", "least_change_taken_as_resolved": "26%"}, "refractive index": {"bar": "missed, with an error in a change of 4.1% among films, against a bar of 3.5% and 19% for predicting no change", "least_change_taken_as_resolved": "7%"}, "dielectric constant κ": {"bar": "missed, with an error in a change of 37% (45% among films), against a bar of 15% and 90% for predicting no change", "least_change_taken_as_resolved": "57%"}, "Tauc gap": {"bar": "missed, with an error in a change of 23%, against a bar of 9% and 39% for predicting no change", "least_change_taken_as_resolved": "26%"}, "mean bond length": {"bar": "missed, with an error in a change of 2.7% among films, against a bar of 2% and 22% for predicting no change", "least_change_taken_as_resolved": "4%"}, "mean coordination number": {"bar": "missed, with an error in a change of 13% (15% among films), against a bar of 10% and 69% for predicting no change", "least_change_taken_as_resolved": "17%"}}}, "atoms_in_the_cell": {"Al": 14, "B": 17, "Li": 15, "O": 54}, "density_g_per_cm3": 2.324, "youngs_modulus_gpa": 62.949, "mean_coordination": 3.696, "mean_bond_length_angstrom": 1.743, "formation_energy_ev_per_atom": -2.744, "static_dielectric_constant": 6.456, "refractive_index": 1.56, "tauc_gap_ev": 6.212, "bulk_modulus_gpa": 40.416, "shear_modulus_gpa": 25.374, "electronic_dielectric_constant": 2.403, "hse06_gap_between_levels_at_gamma_ev": 6.05, "failures": [], "structure_from_the_learned_potential": {"cubic_cell_side_angstrom": 10.332, "positions_angstrom": {"Al": [[0.941, 9.916, 3.9], [6.491, 7.732, 8.993], [4.994, 1.517, 5.167], [5.008, 7.265, 3.878], [0.291, 0.761, 7.331], [6.143, 5.119, 3.414], [1.064, 8.137, 9.376], [4.283, 5.445, 6.257], [8.586, 6.332, 6.71], [0.548, 3.799, 7.264], [0.572, 4.184, 2.801], [1.894, 4.92, 9.913], [7.221, 10.049, 0.465], [5.864, 2.903, 7.646]], "B": [[3.085, 2.68, 0.915], [0.027, 6.111, 0.818], [1.165, 1.692, 2.155], [8.394, 9.673, 3.125], [6.218, 9.558, 4.297], [8.554, 5.039, 4.15], [8.509, 2.575, 6.449], [8.564, 4.09, 8.291], [4.169, 6.455, 8.667], [2.393, 7.858, 3.127], [4.66, 3.159, 2.846], [9.632, 10.308, 9.595], [10.197, 8.534, 6.952], [2.894, 8.689, 0.975], [1.989, 4.573, 4.983], [2.22, 1.012, 5.926], [5.119, 1.771, 10.103]], "Li": [[1.693, 7.247, 5.981], [3.312, 5.196, 2.319], [4.469, 0.44, 2.023], [10.251, 2.295, 4.767], [2.095, 1.786, 9.124], [6.871, 0.129, 7.801], [7.261, 2.389, 3.737], [4.997, 8.537, 6.807], [8.953, 7.663, 4.415], [4.986, 4.557, 0.086], [7.697, 7.059, 1.476], [10.183, 2.807, 9.981], [5.341, 7.591, 1.08], [10.203, 8.562, 1.571], [4.422, 9.62, 9.677]], "O": [[8.03, 5.908, 5.089], [3.8, 2.328, 2.201], [5.86, 0.483, 3.994], [2.576, 8.776, 9.983], [5.087, 4.323, 2.242], [8.015, 10.324, 2.027], [1.83, 8.421, 4.236], [1.05, 8.308, 7.633], [5.186, 6.573, 9.608], [7.673, 3.313, 7.371], [2.033, 1.194, 7.265], [5.805, 1.441, 6.708], [6.95, 8.324, 0.298], [4.421, 6.832, 7.346], [2.968, 5.955, 8.981], [8.304, 0.302, 9.557], [9.793, 7.504, 6.14], [3.72, 1.789, 10.22], [8.295, 2.222, 5.225], [2.591, 5.555, 5.719], [4.116, 9.015, 1.405], [7.506, 9.106, 4.043], [5.21, 5.765, 4.795], [5.725, 9.158, 8.351], [9.43, 4.887, 7.415], [0.693, 6.482, 9.96], [9.563, 9.725, 7.013], [9.502, 6.807, 1.525], [3.324, 1.056, 5.202], [9.694, 9.307, 3.404], [5.328, 8.666, 4.851], [0.623, 4.874, 1.173], [0.247, 2.451, 2.867], [0.963, 0.628, 5.336], [4.778, 4.033, 7.033], [1.543, 0.465, 2.54], [9.788, 2.335, 7.032], [3.434, 7.006, 3.178], [1.201, 3.666, 5.655], [0.223, 0.892, 9.121], [10.084, 9.1, 10.077], [7.667, 4.299, 3.402], [1.89, 8.181, 1.856], [2.119, 4.479, 3.616], [5.738, 2.742, 9.388], [6.18, 6.76, 2.661], [5.208, 2.929, 4.084], [1.261, 3.692, 8.816], [5.758, 0.738, 0.41], [7.588, 6.914, 7.939], [9.872, 5.01, 3.921], [3.145, 4.088, 0.583], [8.689, 3.915, 9.542], [1.673, 2.274, 1.006]]}}, "structure_relaxed_by_dft": {"cubic_cell_side_angstrom": 10.301, "positions_angstrom": {"Al": [[0.951, 9.877, 3.902], [6.462, 7.697, 8.962], [4.996, 1.554, 5.156], [5.001, 7.239, 3.881], [0.282, 0.766, 7.301], [6.147, 5.095, 3.429], [1.059, 8.098, 9.331], [4.262, 5.439, 6.252], [8.541, 6.298, 6.658], [0.558, 3.787, 7.236], [0.591, 4.128, 2.781], [1.87, 4.91, 9.884], [7.189, 10.001, 0.459], [5.847, 2.905, 7.641]], "B": [[3.089, 2.67, 0.898], [0.013, 6.09, 0.837], [1.185, 1.656, 2.153], [8.378, 9.657, 3.121], [6.197, 9.55, 4.291], [8.55, 4.983, 4.101], [8.463, 2.597, 6.42], [8.534, 4.116, 8.276], [4.123, 6.456, 8.649], [2.385, 7.814, 3.127], [4.66, 3.175, 2.825], [9.592, 10.27, 9.556], [10.126, 8.518, 6.916], [2.88, 8.659, 0.974], [2.003, 4.529, 4.956], [2.228, 1.026, 5.921], [5.114, 1.757, 10.081]], "Li": [[1.69, 7.233, 5.962], [3.303, 5.195, 2.282], [4.469, 0.432, 2.085], [10.206, 2.28, 4.757], [2.077, 1.762, 9.11], [6.916, 0.125, 7.782], [7.266, 2.36, 3.642], [4.941, 8.571, 6.796], [8.906, 7.624, 4.357], [5.006, 4.538, 0.085], [7.67, 6.994, 1.467], [10.129, 2.805, 9.971], [5.329, 7.548, 1.083], [10.178, 8.542, 1.569], [4.381, 9.623, 9.668]], "O": [[7.995, 5.844, 5.04], [3.814, 2.324, 2.181], [5.829, 0.505, 3.969], [2.559, 8.76, 9.948], [5.081, 4.343, 2.222], [7.992, 10.287, 2.012], [1.832, 8.381, 4.243], [1.023, 8.285, 7.588], [5.155, 6.548, 9.583], [7.637, 3.344, 7.352], [2.03, 1.208, 7.258], [5.809, 1.445, 6.695], [6.942, 8.271, 0.295], [4.378, 6.839, 7.324], [2.911, 5.985, 8.97], [8.259, 0.289, 9.507], [9.719, 7.493, 6.093], [3.713, 1.771, 10.166], [8.239, 2.254, 5.194], [2.578, 5.534, 5.695], [4.103, 8.986, 1.413], [7.492, 9.107, 4.057], [5.199, 5.745, 4.801], [5.713, 9.146, 8.35], [9.419, 4.888, 7.384], [0.655, 6.462, 9.935], [9.496, 9.713, 6.991], [9.473, 6.777, 1.578], [3.327, 1.094, 5.187], [9.679, 9.286, 3.396], [5.305, 8.655, 4.843], [0.629, 4.849, 1.17], [0.245, 2.397, 2.86], [0.962, 0.615, 5.34], [4.74, 4.026, 7.041], [1.592, 0.439, 2.546], [9.745, 2.339, 6.999], [3.431, 6.967, 3.175], [1.236, 3.611, 5.642], [0.211, 0.895, 9.092], [10.046, 9.061, 10.036], [7.673, 4.272, 3.31], [1.877, 8.13, 1.854], [2.142, 4.422, 3.589], [5.744, 2.739, 9.382], [6.185, 6.745, 2.682], [5.214, 2.962, 4.07], [1.25, 3.675, 8.794], [5.743, 0.73, 0.434], [7.531, 6.859, 7.893], [9.877, 4.941, 3.923], [3.144, 4.077, 0.557], [8.648, 3.949, 9.53], [1.676, 2.265, 1.007]]}}, "run_times": ["melt and quench on the learned potential PET-MAD-S 1.6 (with VASP's single points, to correct its pressure), 6 runs (100 to 101 atoms): 2,918 to 7,652 s each on 4 vCPUs (AMD EPYC, Intel Xeon).", "r²SCAN+rVV10 relaxation in VASP, 6 runs (100 to 101 atoms): 212 to 447 s each on 16 vCPUs (AMD EPYC).", "r²SCAN response to a field in VASP, 4 runs (100 to 101 atoms): 624 to 2,406 s each on 16 vCPUs (AMD EPYC, Intel Xeon).", "r²SCAN+rVV10 force constants in VASP, 4 runs (100 to 101 atoms): 475 to 832 s each on 16 vCPUs (AMD EPYC).", "r²SCAN+rVV10 elastic constants in VASP, 6 runs (100 to 101 atoms): 535 to 978 s each on 16 vCPUs (AMD EPYC, Intel Xeon).", "HSE06 levels in VASP, 4 runs (100 to 101 atoms): 70 to 147 s each on 16 vCPUs (AMD EPYC, Intel Xeon).", "r²SCAN optical spectrum in VASP, 4 runs (100 to 101 atoms): 249 to 587 s each on 16 vCPUs (AMD EPYC, Intel Xeon)."]}